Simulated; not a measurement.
{"formula": "SrLu2O4", "space_group": "Pnma", "property": "surface energy and band edges", "of": {"face": "(1 0 1)", "termination": "Lu, with SrO at 0.52 Å beneath it as cut"}, "method": {"name": "r²SCAN on a slab", "program": "dft"}, "notes": ["The cut breaks 15.6 Lu–O (2.23 to 2.30 Å) and 11.7 Sr–O (2.71 to 2.75 Å) bonds per nm², for the two new faces together.", "The slab is bare and stoichiometric. A learned potential (PET-OMat) chose its cut and starting positions, from which r²SCAN relaxed it.", "The remaining notes are on the crystal's structure and ground state.", "The gap in r²SCAN is typically 20 to 30% too narrow, by our tests."], "caution": "Some of these results are doubtful; see the notes after them.", "structure": {"cell": {"a": 9.965, "b": 3.331, "c": 11.73}, "sites": [["Sr", "4c", 0.2462, 0.25, 0.1508], ["Lu", "4c", 0.0739, 0.25, 0.3883], ["Lu", "4c", 0.0786, 0.25, 0.8912], ["O", "4c", 0.0757, 0.25, 0.5762], ["O", "4c", 0.2902, 0.25, 0.8306], ["O", "4c", 0.3776, 0.25, 0.521], ["O", "4c", 0.4816, 0.25, 0.2832]], "relaxed_in": "r²SCAN", "starting_structure": "a calculated one from the Open Quantum Materials Database", "slab": {"atoms": 56, "thickness_A": 15.2, "surface_cell": {"a": 3.33, "b": 15.39, "gamma": 90.0}}}, "values": {"surface_energy_J_per_m2": null, "ionisation_energy_eV": null, "electron_affinity_eV": null}, "ground_state": {"method": "r²SCAN", "program": "dft", "energy_above_hull_meV_per_atom": 0, "magnetic_order": "none"}, "notes_on_the_results": {"notes": ["More than 3.5 Å below the face, neighbouring atoms move 0.9 Å against each other as the slab relaxes, so it may no longer be a piece of this crystal. So its figures are unreliable, and none is given as a value.", "The remaining notes are on the crystal's structure and ground state.", "Learned potentials relaxed some other structures of this formula and put them higher, and DFT didn't calculate them, so one may still be lower."], "on_the_method": {"known_error": "None applies, since it gives no value."}}, "run_times": {"this_property": ["The learned potential PET-OMat, first guess at the structure, which DFT may not use (28 atoms): 11 s on 4 vCPUs (AMD EPYC).", "The learned potential PET-OMat, screening and relaxations of candidate slabs, 4 runs: from 2.0 min (at most 128 atoms, 1 face) to 9.4 min (at most 128 atoms, 13 faces) on 16 vCPUs (AMD EPYC), summing to 20 min.", "r²SCAN relaxation in a fixed cell, 5 runs (cell with vacuum): from 21 s (28 atoms, 10 k-points, 6 steps) to 4.4 min (168 atoms, 6 k-points, 5 steps) on 16 vCPUs (AMD EPYC), summing to 10 min.", "r²SCAN single point, 4 runs (28 atoms): from 24 s (63 k-points) to 47 s (21 k-points, cell with vacuum) on 4 vCPUs (AMD EPYC), summing to 2.2 min.", "r²SCAN single point, 7 runs: from 17 s (56 atoms, 24 k-points) to 3.9 min (168 atoms, 8 k-points, cell with vacuum) on 16 vCPUs (AMD EPYC), summing to 9.9 min.", "r²SCAN single point with band energies, 2 runs (cell with vacuum): 89 s (56 atoms, 21 k-points, bands at 23 k-points) and 10 min (168 atoms, 8 k-points, bands at 14 k-points) on 16 vCPUs (AMD EPYC).", "r²SCAN single point with band energies, 2 runs (28 atoms, bands at 1 k-point): 12 s (12 k-points) and 16 s (24 k-points) on 4 vCPUs (AMD EPYC).", "HSE06 single point, 3 runs: from 17 s (28 atoms, 12 k-points) to 5.3 min (112 atoms, 4 k-points, cell with vacuum) on 16 vCPUs (AMD EPYC), summing to 6.6 min.", "Together these used 16 vCPU-hours.", "These runs were for 4 cuts of its faces together."]}}